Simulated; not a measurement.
{"formula": "Ge4SeS3", "space_group": "Pm", "property": "Pockels effect", "method": {"name": "r²SCAN perturbation theory for χ⁽²⁾, the Raman tensors and the Born charges, and r²SCAN+rVV10 finite displacements for the vibrations at Γ, in a clamped cell at 0 K and at low optical frequency", "program": "The DFT code, with our own scripts for combining those by Veithen, Gonze and Ghosez's formula", "known_error": "In our tests of χ⁽²⁾, from which the electrons' part follows, on CdTe, ZnGeP₂, GaAs and ZnO, whose gaps in r²SCAN are under 1.5 eV, the largest entries were 1.2, 1.2, 1.35 and 3.2 times those measured with infrared light (ZnO's by Zu et al., arXiv:2304.14532), and a smaller entry was far rougher."}, "notes": ["The electrons' response keeps r²SCAN's own gap, which is about 0.9 eV on its k-mesh, though a mesh can miss the band edges. The electrons' part of r doesn't rest on the vibrations, and is given for its own best directions.", "Here x lies along a, and z is normal to a and b."], "caution": "The crystal's structure or ground state is in some doubt; see the notes after the results.", "structure": {"cell": {"a": 4.626, "b": 3.655, "c": 10.96, "beta": 90.07}, "sites": [["Ge", "1a", 0, 0, 0], ["Ge", "1a", 0.4955, 0, 0.3824], ["Ge", "1b", -0.0785, 0.5, 0.4843], ["Ge", "1b", 0.4126, 0.5, 0.8984], ["Se", "1a", 0.7201, 0, 0.8028], ["S", "1a", 0.2169, 0, 0.5641], ["S", "1b", 0.1998, 0.5, 0.3031], ["S", "1b", 0.6994, 0.5, 0.0768]], "relaxed_in": "r²SCAN+rVV10", "starting_structure": "a calculated one from the Open Quantum Materials Database"}, "values": {"largest_r_pm_per_V": null, "largest_n3r_pm_per_V": null, "largest_n3r_over_the_permittivity_along_the_field_pm_per_V": null, "largest_electrons_part_pm_per_V": 1.57, "refractive_indices_for_light_polarised": {"at θ = 1° from z and φ = 0° from x": 2.482, "at θ = 89° from z and φ = 180° from x": 3.675, "along b": 4.169}}, "ground_state": {"method": "r²SCAN+rVV10", "program": "dft", "energy_above_hull_meV_per_atom": 74, "magnetic_order": "none"}, "notes_on_the_results": {"notes": ["No r is given. A vibration at Γ is imaginary, at 26i cm⁻¹, so in r²SCAN+rVV10 the crystal would distort, unless zero-point motion or heat holds it. The ions' response is given only at a minimum. That vibration's kinetic energy is 61% Ge, 24% S and 14% Se. Moving the atoms along the vibration at 26i cm⁻¹ would lower the space group to P1.", "The remaining notes are on the crystal's structure and ground state.", "The crystal's relaxation moved far from the starting structure.", "At its size, the gap in r²SCAN+rVV10 is typically 20 to 40% too narrow, by our tests, and can be under half the real one."]}, "run_times": {"this_property": ["r²SCAN DFPT Raman tensors and χ⁽²⁾ with their ground state (8 atoms, 105 k-points, 560-point k-mesh for the density and further k-points of its own for the field's response): 15 min on 16 vCPUs (AMD EPYC).", "r²SCAN+rVV10 finite-difference Γ-point phonons with their ground state, 2 runs (8 atoms): 2.0 min (120 k-points) and 13 min (480 k-points) on 16 vCPUs.", "r²SCAN DFPT permittivity and Born charges with their ground state (8 atoms, 120 k-points, 280-point k-mesh for the density and further k-points of its own for the field's response): 1.9 min on 16 vCPUs (AMD EPYC).", "Together these used 8.5 vCPU-hours."]}}